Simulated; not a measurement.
{"formula": "Cs2AuF6", "space_group": "C2/m", "property": "relaxed structure and formation energy", "method": {"name": "r²SCAN", "program": "our DFT code", "known_error": "On oxides and halides in our tests, it missed measured formation enthalpies by 0.07 eV per atom and volumes by 1% on average. Its competing phases and elements may have used any of our builds. Put on one zero, their energies agreed within 0.13 meV per atom in nine of ten, but about one magnetic run in fifty ended in another state."}, "notes": ["A learned potential took the relaxation's first steps, and DFT finished it. No distortion of lower symmetry was looked for, except any that an order of spins or orbitals brings, so the crystal may be unstable against one.", "The values with spin–orbit coupling rest on a further run, with no atom moved and the spins started along c. All the others leave it out. In our tests on six compounds, our DFT code and VASP differed by 0.01 eV per atom on average in the coupling's effect on the formation energy.", "The hull is built from a list of measured and predicted phases of these elements, in the same method. Most of those were relaxed by a learned potential and then loosely by DFT, which in a few left the potential's cell as it was.", "In our tests the cohesive energies of 22 transition metals missed by 0.4 eV per atom on average, and a compound carries its elements' errors in proportion.", "A label such as F1 counts that element's sites, in the structure's order.", "The formation energy is relative to bcc Cs, fcc Au and F₂ molecules.", "Its gap is called direct or indirect in the zone of the magnetic cell, which is twice as large as the crystal's primitive cell and folds its bands.", "r²SCAN can choose the wrong magnetic order, or give one to a crystal that really has none."], "caution": "Some of these results are doubtful; see the notes after them.", "structure": {"cell": {"a": 11.167, "b": 6.166, "c": 5.008, "beta": 89.84}, "sites": [["Cs", "4i", 0.3285, 0, 0.7084], ["Au", "2a", 0, 0, 0], ["F", "4i", 0.1686, 0, 0.2138], ["F", "8j", 0.0699, 0.2273, 0.7801]], "relaxed_in": "r²SCAN", "before_relaxation": {"source": "a calculated one from the Alexandria database", "space_group": "C2/m", "cell": {"a": 11.367, "b": 6.283, "c": 5.154, "beta": 90.27}, "sites": [["Cs", "4i", 0.3276, 0, 0.7116], ["Au", "2a", 0, 0, 0], ["F", "4i", 0.1697, 0, 0.2106], ["F", "8j", 0.0691, 0.228, 0.7825]]}}, "values": {"formation_energy_eV_per_atom": -2.083, "energy_above_hull_meV_per_atom": 0, "cohesive_energy_eV_per_atom": 3.2, "band_gap_eV": 1.25, "gap_is_direct": false, "least_direct_gap_eV": 1.26, "density_g_per_cm3": 5.55, "volume_Å3_per_atom": 19.16, "magnetic_order": "antiferromagnetic", "kind_of_order_is_decided_in_this_method": true, "net_moment_μB_per_formula_unit": 0.0, "formation_energy_with_spin_orbit_eV_per_atom": -2.104, "band_gap_with_spin_orbit_eV": 1.2, "dimensions_of_bonding": 3, "is_polar": false, "nearest_neighbours_Å": {"Au–F": 1.94, "Cs–F": 3.06}, "neighbours": {"Cs": "12 F at 3.06 to 3.27 Å [CsF₁₂ anticuboctahedron]", "Au": "6 F (4 at 1.94 and 2 at 2.17 Å)", "F1": "1 Au at 2.17 Å and 4 Cs (1 at 3.06, 1 at 3.09 and 2 at 3.11 Å)", "F2": "1 Au at 1.94 Å and 4 Cs at 3.18 to 3.27 Å"}, "shortest_distances_of_other_pairs_Å": {"Cs–Au": 3.91}, "lowest_mixture_of_other_formulas": [{"formula": "Cs3AuF7", "space_group": "P4/mbm", "share_of_atoms": 0.611, "formation_energy_eV_per_atom": -2.214, "structure_is_from": "Alexandria"}, {"formula": "CsAuF6", "space_group": "R-3", "share_of_atoms": 0.222, "formation_energy_eV_per_atom": -1.72, "structure_is_from": "our own calculations"}, {"formula": "CsAuF4", "space_group": "Immm", "share_of_atoms": 0.167, "formation_energy_eV_per_atom": -1.966, "structure_is_from": "the Materials Project"}], "energy_above_that_mixture_meV_per_atom": -20}, "notes_on_the_results": {"notes": ["The lowest orders that were compared lie within 1 meV per magnetic atom of each other, so in this method the crystal would order only below about 10 K, if at all, unless other pairs of spins couple more strongly.", "Another structure of this formula, one built by analogy with a form of Cs₂AgF₆, in space group I4/mmm, lies 16 meV per atom above the crystal.", "The relaxed crystal is itself among the listed phases, one from Alexandria.", "Without a U, the gap in r²SCAN of a compound with moments on an open d shell can be several times too narrow."]}, "run_times": {"relaxation_and_ground_state": ["The learned potential PET-MAD, first guess at the structure, which DFT may not use (9 atoms): 19 s on 4 vCPUs (AMD EPYC).", "Our DFT code, r²SCAN single point, 9 runs: from 6 s (9 atoms, 48 k-points, light settings) to 19 s (18 atoms, 24 k-points, spin-polarised, light settings) on 4 vCPUs (Intel Xeon), summing to 1.8 min.", "Our DFT code, r²SCAN single point, 5 runs (spin-polarised): from 5 s (18 atoms, 24 k-points, light settings) to 23 s (18 atoms, 120 k-points) on 16 vCPUs (Intel Xeon), summing to 60 s.", "Our DFT code, r²SCAN relaxation (9 atoms, 120 k-points, spin-polarised, 8 steps): 13 s on 16 vCPUs (AMD EPYC).", "Our DFT code, r²SCAN single point with band energies, 3 runs (18 atoms, spin-polarised): from 9 s (24 k-points, bands at 11 k-points) to 20 s (120 k-points, bands at 65 k-points) on 16 vCPUs, summing to 46 s.", "Our DFT code, r²SCAN+SOC single point with band energies (18 atoms, 24 k-points, bands at 11 k-points): 38 s on 16 vCPUs (Intel Xeon).", "Together these used 50 vCPU-minutes."]}}